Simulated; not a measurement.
{"formula": "Mg6NiRh2", "space_group": "P4_2/mnm", "property": "electric field gradients and quadrupole couplings", "method": {"name": "r²SCAN", "program": "our DFT code", "known_error": "In our tests on 74 crystals, 83 quadrupole couplings of various elements lay typically 10% from the measured ones, and within 25% four times in five, though small ones can be far off."}, "notes": ["The gradients are for atoms at rest. Vzz is the tensor's principal value of largest size. A coupling is the size of eQVzz/h, for the isotope's tabulated quadrupole moment Q (Stone, IAEA, INDC(NDS)-0833, 2021). A site's number counts its element's sites in the structure's order.", "The gradient at Ni is less sure than the known error says. In our repeats of gradients over 0.3 × 10²¹ V/m² that passed our other checks, our DFT code's and VASP's sizes differed by over a quarter at 17 of 48 sites of Ni and 12 of 44 of Ir, against 4% of all others."], "caution": "Some of these results are doubtful; see the notes after them.", "structure": {"cell": {"a": 8.259, "c": 4.343}, "sites": [["Mg", "4f", 0.3763, 0.3763, 0], ["Mg", "8i", 0.0317, 0.3093, 0], ["Ni", "2a", 0, 0, 0], ["Rh", "4g", 0.2971, 0.7029, 0]], "relaxed_in": "r²SCAN", "starting_structure": "a calculated one from the Alexandria database"}, "values": {"sites": {"Mg1": {"Vzz_1e21_V_per_m2": 0.49, "asymmetry": 0.72, "Vzz_axis": "at right angles to c", "isotope": "25Mg", "quadrupole_coupling_size_MHz": 2.34, "highest_NQR_line_MHz": 0.647}, "Mg2": {"Vzz_1e21_V_per_m2": 0.84, "asymmetry": 0.75, "Vzz_axis": "at right angles to c (towards a neighbouring Ni)", "isotope": "25Mg", "quadrupole_coupling_size_MHz": 4.03, "highest_NQR_line_MHz": 1.11}, "Ni": {"Vzz_1e21_V_per_m2": 1.01, "asymmetry": 0.56, "isotope": "61Ni", "quadrupole_coupling_size_MHz": 3.95, "highest_NQR_line_MHz": 2.07}, "Rh": {"Vzz_1e21_V_per_m2": 1.76, "asymmetry": 0.77}}}, "ground_state": {"method": "r²SCAN", "program": "our DFT code", "energy_above_hull_meV_per_atom": 33, "magnetic_order": "none"}, "notes_on_the_results": {"notes": ["At Ni and Rh, a coarser mesh of k-points may change the gradient by up to a quarter, or by 0.04 × 10²¹ V/m² where it is small."]}, "run_times": {"this_property": ["Our DFT code, r²SCAN single point with electric field gradients (18 atoms, 648 k-points): 20 s on 16 vCPUs (AMD EPYC).", "Our DFT code, r²SCAN single point with electric field gradients (18 atoms, 300 k-points): 22 s on 4 vCPUs (AMD EPYC).", "Together these used 6.8 vCPU-minutes."]}}